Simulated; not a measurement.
{"material": "amorphous Zn₇₂In₂₈ oxide", "family": "amorphous oxide semiconductors", "design": {"base": "Zn", "second": "In", "second_percent": 28, "third": null, "third_percent": 0, "fourth": null, "fourth_percent": 0}, "nominal_atomic_percent": {"In": 13.08, "O": 53.27, "Zn": 33.64}, "method": "One cell of this glass, which learned potentials quenched from the melt and DFT then relaxed. One cell's values scatter about the glass's. Springs kept the hot anions from pairing. So fast a quench leaves more disorder than a real glass has, and the composition may really crystallise or unmix. VASP then calculated the cells in r²SCAN+rVV10 at one k-point, without spin. A cell counts as relaxed if no force is over 0.15 eV/Å. A learned potential proposes how the ions follow a strain or a field, and directions in which it slides are pinned. That can leave one cell's modulus a fifth too high. The moduli are Voigt's averages, an upper bound. Neighbours are counted within 1.32 times the cation's usual distance to its three nearest anions, and their means are over the cations. The mean bond length averages each kind of bond's median. The formation energy is from the elements' crystals and molecules, whose runs had their own cutoff and k-meshes, with no correction. The electrons' responses are plain r²SCAN's. ε∞ is from our DFT code, by perturbation theory on a 3×3×3 mesh, with the cells as VASP had relaxed them. The ions' part of κ is VASP's, with Born charges from a finite field at one k-point. The spectrum is VASP's, of independent electrons on a 3×3×3 mesh, with the empty bands raised by HSE06's shift. Tauc's line is fitted where α is 30,000 to 200,000 per cm, and no gap is given where it ends well below the cells' lowest transitions. The index is at 633 nm, from our DFT code's ε∞, with that spectrum's dispersion.", "check_against_measurements": {"summary": "Against measurements on dense films and bulk glasses of oxides and oxynitrides, this method's mean error, and its root-mean-square error in a change, were: density 1% low and 5% (45 cases); Young's modulus 18% low and 21% (29 cases); index 1% high and 3% (34 cases); dielectric constant κ 3% low and 37% (76 cases); Tauc gap 13% low and 23% (31 cases, and 1 with no value). Over amorphous materials of all sorts, they were 1% high and 2% for 50 bond lengths, and 1% high and 13% for 53 coordination numbers. No formation energy or thermal conductivity was compared. Those cases had ε∞ from VASP's finite field at one k-point, so the index and κ with our DFT code's ε∞ haven't been compared with measurements.", "properties": {"density": {"bar": "met", "least_change_taken_as_resolved": "12%"}, "Young's modulus": {"bar": "missed, with an error in a change of 21% (23% among films), against a bar of 11% and 64% for predicting no change", "least_change_taken_as_resolved": "26%"}, "refractive index": {"bar": "missed, with an error in a change of 4.1% among films, against a bar of 3.5% and 19% for predicting no change", "least_change_taken_as_resolved": "7%"}, "dielectric constant κ": {"bar": "missed, with an error in a change of 37% (45% among films), against a bar of 15% and 90% for predicting no change", "least_change_taken_as_resolved": "57%"}, "mean bond length": {"bar": "missed, with an error in a change of 2.7% among films, against a bar of 2% and 22% for predicting no change", "least_change_taken_as_resolved": "4%"}, "mean coordination number": {"bar": "missed, with an error in a change of 13% (15% among films), against a bar of 10% and 69% for predicting no change", "least_change_taken_as_resolved": "17%"}}}, "atoms_in_the_cell": {"In": 12, "O": 51, "Zn": 33}, "density_g_per_cm3": 5.916, "youngs_modulus_gpa": 98.895, "mean_coordination": 4.467, "mean_bond_length_angstrom": 2.035, "formation_energy_ev_per_atom": -1.593, "static_dielectric_constant": 13.328, "refractive_index": 2.211, "bulk_modulus_gpa": 108.196, "shear_modulus_gpa": 36.691, "electronic_dielectric_constant": 4.441, "hse06_gap_between_levels_at_gamma_ev": 2.102, "failures": [], "structure_from_the_learned_potential": {"cubic_cell_side_angstrom": 10.756, "positions_angstrom": {"In": [[5.485, 1.49, 7.92], [3.289, 4.207, 9.353], [8.809, 2.684, 7.491], [9.108, 2.83, 1.723], [7.438, 10.744, 2.283], [9.703, 7.507, 2.044], [7.837, 9.631, 7.313], [10.576, 2.098, 4.405], [3.627, 10.453, 2.341], [7.493, 8.284, 4.479], [1.945, 7.063, 8.429], [5.464, 7.135, 7.708]], "O": [[2.69, 6.414, 10.326], [3.359, 6.525, 4.682], [10.653, 1.539, 1.015], [3.183, 8.392, 2.052], [1.806, 0.292, 6.793], [10.251, 3.86, 3.355], [8.38, 6.352, 3.439], [8.677, 9.148, 9.264], [8.478, 9.008, 2.694], [6.79, 10.456, 4.25], [3.551, 8.03, 7.253], [5.904, 1.802, 5.893], [3.692, 9.965, 4.53], [5.486, 6.31, 1.556], [0.087, 2.535, 6.442], [3.788, 2.643, 7.989], [10.267, 5.77, 5.937], [2.538, 3.669, 2.204], [8.915, 8.212, 6.105], [2.558, 3.477, 5.409], [4.158, 0.07, 9.002], [8.793, 1.465, 3.399], [8.6, 6.6, 0.465], [0.836, 6.597, 2.312], [7.48, 6.327, 8.261], [6.218, 8.632, 6.416], [5.384, 4.123, 3.547], [1.471, 1.076, 3.767], [5.582, 9.954, 1.317], [5.717, 8.024, 9.721], [2.216, 5.15, 7.646], [4.936, 5.428, 9.105], [4.663, 2.814, 0.09], [5.623, 7.717, 3.875], [10.44, 4.184, 0.587], [9.925, 4.138, 8.524], [1.46, 9.034, 8.908], [8.095, 3.508, 5.622], [10.548, 6.812, 8.809], [2.429, 0.438, 0.838], [0.207, 8.744, 0.739], [6.974, 2.909, 8.651], [9.857, 1.306, 8.94], [1.923, 2.798, 10.006], [0.933, 8.68, 4.452], [7.396, 3.857, 1.237], [7.757, 1.21, 0.63], [8.848, 0.593, 6.536], [4.392, 1.511, 3.061], [5.417, 5.215, 6.43], [6.786, 0.078, 8.742]], "Zn": [[2.882, 2.571, 3.815], [0.872, 4.692, 2.139], [4.311, 8.267, 5.307], [2.406, 2.155, 6.736], [10.746, 2.788, 9.892], [7.726, 1.31, 5.053], [1.691, 2.286, 1.239], [5.239, 8.17, 2.022], [0.51, 4.431, 7.019], [7.606, 7.541, 9.885], [5.07, 0.553, 4.684], [1.855, 7.608, 0.825], [9.155, 6.506, 7.396], [0.002, 0.627, 7.363], [1.791, 10.308, 4.943], [4.872, 5.915, 3.559], [6.134, 3.752, 5.262], [10.608, 7.563, 5.37], [7.323, 5.661, 1.811], [10.481, 8.649, 9.552], [4.712, 3.241, 1.987], [6.417, 4.64, 8.086], [2.898, 9.829, 7.941], [6.604, 2.757, 10.646], [3.351, 1.415, 10.102], [9.814, 5.469, 10.06], [2.145, 7.465, 3.556], [0.553, 10.555, 0.959], [3.461, 5.059, 6.01], [5.526, 9.912, 10.06], [8.456, 0.316, 9.847], [4.644, 6.579, 10.636], [9.074, 4.905, 4.567]]}}, "structure_relaxed_by_dft": {"cubic_cell_side_angstrom": 10.689, "positions_angstrom": {"In": [[5.406, 1.519, 7.895], [3.251, 4.17, 9.277], [8.871, 2.537, 7.449], [9.026, 2.812, 1.789], [7.399, 0.009, 2.31], [9.642, 7.446, 2.032], [7.715, 9.571, 7.289], [0.031, 2.127, 4.352], [3.622, 10.423, 2.338], [7.459, 8.216, 4.45], [1.808, 7.082, 8.261], [5.364, 7.073, 7.701]], "O": [[2.615, 6.544, 10.148], [3.314, 6.509, 4.689], [10.601, 1.574, 1.054], [3.184, 8.347, 2.059], [1.849, 0.349, 6.596], [10.197, 3.86, 3.355], [8.319, 6.301, 3.444], [8.526, 9.066, 9.239], [8.418, 8.942, 2.643], [6.795, 10.358, 4.279], [3.461, 7.989, 7.243], [5.913, 1.779, 5.887], [3.7, 9.916, 4.485], [5.398, 6.216, 1.567], [0.123, 2.526, 6.39], [3.758, 2.715, 7.816], [10.234, 5.794, 5.931], [2.555, 3.746, 2.118], [8.819, 8.157, 6.099], [2.434, 3.503, 5.259], [4.059, 0.062, 8.907], [8.822, 1.43, 3.429], [8.492, 6.519, 0.496], [0.823, 6.565, 2.282], [7.408, 6.297, 8.247], [6.1, 8.565, 6.406], [5.149, 4.025, 3.662], [1.555, 1.061, 3.497], [5.577, 9.901, 1.311], [5.608, 7.983, 9.686], [2.181, 5.136, 7.599], [4.908, 5.364, 9.097], [4.73, 2.702, 0.003], [5.604, 7.638, 3.842], [10.248, 4.161, 0.623], [9.864, 4.062, 8.495], [1.003, 9.145, 8.241], [8.063, 3.489, 5.639], [10.45, 6.757, 8.799], [2.406, 0.368, 0.814], [0.2, 8.715, 0.698], [7.011, 2.877, 8.555], [9.893, 1.19, 8.923], [1.933, 2.79, 10.004], [0.875, 8.676, 4.338], [7.146, 3.723, 1.423], [7.773, 1.214, 0.656], [8.853, 0.5, 6.543], [4.556, 1.498, 2.983], [5.364, 5.214, 6.417], [6.71, 0.125, 8.724]], "Zn": [[3.292, 2.89, 3.721], [0.863, 4.657, 2.097], [4.302, 8.227, 5.273], [2.319, 2.206, 6.637], [0.013, 2.721, 9.905], [7.758, 1.291, 5.06], [1.747, 2.202, 1.412], [5.238, 8.117, 1.999], [0.49, 4.398, 6.979], [7.482, 7.486, 9.887], [5.073, 0.545, 4.696], [1.848, 7.591, 0.844], [9.059, 6.471, 7.354], [0.089, 0.215, 7.464], [1.778, 10.295, 4.792], [4.785, 5.871, 3.525], [6.131, 3.737, 5.3], [10.544, 7.608, 5.385], [7.253, 5.613, 1.828], [10.346, 8.591, 9.513], [5.142, 3.145, 1.896], [6.409, 4.601, 8.056], [2.833, 9.807, 7.784], [6.675, 2.68, 10.48], [3.31, 1.388, 10.083], [9.687, 5.396, 9.977], [2.116, 7.416, 3.54], [0.502, 10.513, 1.061], [3.407, 5.013, 5.988], [5.45, 9.879, 10.004], [8.424, 0.288, 9.806], [4.532, 6.543, 10.598], [9.042, 4.874, 4.595]]}}, "run_times": ["melt and quench on the learned potential PET-MAD-S 1.6, 2 runs (103 atoms): 2,252 to 2,582 s each on 16 vCPUs (Intel Xeon).", "r²SCAN response to a field in our DFT code, 4 runs (96 to 105 atoms): 32 to 37 s each on one H100."]}